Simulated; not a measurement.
{"formula": "CsCoHP3O10", "space_group": "C2", "property": "refractive index and optical absorption", "method": {"name": "r²SCAN+U by independent particles, moved to HSE06's gap, without excitons, local fields, phonons or spin–orbit coupling", "program": "dft", "known_error": "We have no test on magnets, and in our tests on 54 other crystals with direct gaps over 1.2 eV, it missed the refractive index measured below the gap by 3% on average."}, "notes": ["In a magnet one shift for all transitions is crude, and those within an ion's own shell, which colour many such crystals, are missing.", "The onsets share the error of HSE06's gap. In our tests on 44 magnetic insulators of 3d metals, HSE06 missed the measured gap, mostly an edge of absorption, by 0.7 eV on average, and was usually too wide.", "The remaining notes are on the crystal's structure and ground state.", "In our tests on oxides, the gap in r²SCAN with a U missed measured ones by 0.5 eV on average, and was about as often too wide as too narrow.", "r²SCAN+U can choose the wrong magnetic order, or give one to a crystal that really has none."], "values": {"refractive_index_at_long_wavelengths": 1.64, "electronic_permittivity": 2.71, "refractive_index_at_589_nm": 1.69, "refractive_index_at_589_nm_by_polarisation": {"nearly perpendicular to the ab plane": 1.62, "along b": 1.71, "at 8° from a": 1.75}, "birefringence_at_long_wavelengths": 0.092, "birefringence_at_589_nm": 0.132, "abbe_number": 13, "onset_of_direct_absorption_at_1_per_μm_eV": 2.98, "onset_above_band_gap_eV": 0.02, "onset_of_direct_absorption_at_10_per_μm_eV": 3.32, "direct_absorption_at_589_nm_per_μm": 0, "efficiency_of_an_ideal_solar_cell_0.5_μm_thick_by_direct_absorption_percent": 4.7}, "structure": {"cell": {"a": 9.096, "b": 8.813, "c": 6.302, "beta": 112.45}, "sites": [["Cs", "2a", 0, 0, 0], ["Co", "2b", 0, 0.6668, 0.5], ["H", "2b", 0, 0.2557, 0.5], ["P", "2a", 0, 0.5687, 0], ["P", "4c", 0.1802, 0.3848, 0.3948], ["O", "4c", 0.0587, 0.2586, 0.3591], ["O", "4c", 0.0553, 0.6589, 0.8435], ["O", "4c", 0.1419, 0.4582, 0.1419], ["O", "4c", 0.1503, 0.8328, 0.529], ["O", "4c", 0.1636, 0.5111, 0.5485]], "relaxed_in": "r²SCAN+U (U = 2.3 eV on Co)", "starting_structure": "a calculated one from the Open Quantum Materials Database"}, "ground_state": {"method": "r²SCAN+U", "program": "dft", "energy_above_hull_meV_per_atom": 0, "magnetic_order": "antiferromagnetic", "kind_of_order_is_decided_in_this_method": false}, "notes_on_the_results": {"notes": ["Every transition is moved up by 1.33 eV, which makes the least direct gap 2.98 eV, as in HSE06. The band gap in HSE06 is 2.96 eV, and without phonons nothing is absorbed between the two.", "The transition across r²SCAN+U's least direct gap is weak: its Kane energy 2|p|²/m is 0.06 eV, as a mean over polarisations. No transition at that point up to 3.0 eV higher has a mean Kane energy of 1 eV.", "Some polarisation reaches 1 per μm at 2.98 eV, and at 3.50 eV all of them do, a spread of 0.52 eV. The first polarisation lies along a and the last nearly perpendicular to the ab plane, 88° apart.", "Up to 10 eV, the mean ε₂, smoothed by 0.1 eV, has peaks of 0.96 at 3.4 eV, 1.8 at 4.4 eV, 0.57 at 5.8 eV and 0.53 at 6.5 eV.", "Sunlight (AM1.5G) offers 2.1 mA/cm² above the band gap of 2.96 eV, of which a film 500 nm thick on a mirror, with no reflection at its front, absorbs 1.9. With only the radiative loss of a perfect absorber with that gap, a film's efficiency would be 4.7%."]}, "run_times": {"this_property": ["HSE06 single point with band energies (32 atoms, 18 k-points, bands at 6 k-points, spin-polarised): 98 s on 16 vCPUs (Intel Xeon).", "r²SCAN+U single point with independent-particle optics (32 atoms, 84 k-points, 211 bands, k·p interpolation between the k-points, spin-polarised): 3.9 min on 16 vCPUs (Intel Xeon).", "r²SCAN+U single point with independent-particle optics (32 atoms, 84 k-points, 1 k-point for the optics, 56 empty bands, spin-polarised): 88 s on 16 vCPUs (Intel Xeon).", "Together these used 1.9 vCPU-hours."]}}